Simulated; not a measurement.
{"formula": "ScCl3", "space_group": "R-3", "property": "relaxed structure and ground state", "method": {"name": "optB86b-vdW", "program": "VASP 6.6.1", "in_general": "The crystal is relaxed with density functional theory in VASP, a plane-wave PAW code, using optB86b-vdW, a nonlocal van der Waals functional, with spin. DFT starts from a learned potential's guess (PET-MAD or PET-OMat) where that lies near the starting structure, and from the starting structure too where the guess goes far. A few collinear magnetic orders are tried wherever a moment survives, and the relaxation keeps the starting symmetry unless such an order lowers it. All this is at 0 K, for perfectly ordered crystals, without zero-point energy, spin–orbit coupling or a Hubbard U. VASP gives the energies, forces and stresses, and our own optimiser moves the atoms and the cell, with the stress corrected for the finite cutoff."}, "values": {"volume_Å3_per_atom": 25.48, "density_g_per_cm3": 2.47, "formation_energy_eV_per_atom": -2.361, "band_gap_eV": 3.6, "least_direct_gap_eV": 3.77, "magnetic_order": "none"}, "structure": {"cell": {"a": 6.335, "c": 17.593}, "sites": [["Sc", "6c", 0, 0, 0.1665], ["Cl", "18f", -0.0005, 0.3543, 0.5804]], "relaxed_in": "optB86b-vdW", "starting_structure": "a measured one from the Crystallography Open Database", "before_relaxation": {"space_group": "R-3", "cell": {"a": 6.378, "c": 17.79}, "sites": [["Sc", "6c", 0, 0, 0.1667], ["Cl", "18f", 0.001, 0.3457, 0.5791]]}}, "measured": ["Measured at 293 K: a = 6.378 Å and c = 17.790 Å (Acta Chemica Scandinavica, 1994; COD 1558410). The relaxed volume is 2.4% smaller. In the measured cell, the relaxed fractional coordinates put every atom within 0.07 Å of its measured place."], "notes_on_the_results": {"notes": ["Relaxed ScCl₃: space group R-3, 8 atoms in the primitive cell, 25.48 Å³ per atom, 2.47 g/cm³", "Neighbours: Sc has 6 Cl at 2.49 Å [ScCl₆ octahedron, angles 85 to 93°]. Cl has 2 Sc at 2.49 Å (95° apart). The shortest Sc–Sc distance is 3.66 Å.", "The strongest bonds, judged by their lengths, form layers, and the shortest contact between those is Cl–Cl at 3.66 Å.", "Formation energy: −2.361 eV per atom, from hcp Sc (space group P6_3/mmc) and Cl₂ molecules.", "Magnetism: no moments survive from a start with parallel spins.", "Band gap (optB86b-vdW): 3.60 eV, indirect, from Γ to the zone-boundary point k = (0.5, 0, 0.5). The least direct gap is 3.77 eV, at the zone-boundary point k = (0.5, 0, 0.5). Here k is in the reciprocal axes of the conventional cell."]}, "run_times": {"this_calculation": ["VASP, optB86b-vdW single point (8 atoms, 25 k-points, spin-polarised, light settings): 39 s on 16 vCPUs (AMD EPYC).", "The learned potential PET-OMat, finite-difference Hessian to precondition DFT's relaxation, 2 runs (8 atoms): 12 s each on 4 vCPUs (AMD EPYC).", "VASP, optB86b-vdW relaxation, 2 runs (8 atoms): 2.4 min (25 k-points, 5 steps) and 2.5 min (100 k-points, 3 steps) on 16 vCPUs (AMD EPYC).", "VASP, optB86b-vdW single point with band energies (8 atoms, 4×4×4 k-mesh, bands at 142 k-points): 2.4 min on 16 vCPUs (AMD EPYC).", "Together these used 2.1 vCPU-hours."]}}